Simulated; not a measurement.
{"formula": "Mg4TeSe3", "space_group": "R3m", "property": "refractive index and optical absorption", "method": {"name": "r²SCAN+rVV10 by independent particles, moved to HSE06's gap, without excitons, local fields, phonons or spin–orbit coupling", "program": "dft", "known_error": "In our tests on 54 crystals with direct gaps over 1.2 eV, it missed the refractive index measured below the gap by 3% on average, while Abbe numbers were about a quarter too high, and absorption near the edge was often only half the measured."}, "notes": ["If p, d or f levels of Te form a band edge, spin–orbit coupling mixes them, which can brighten a weak or forbidden transition, though not one that parity forbids, and can shrink the spread between polarisations.", "The onsets share the error of HSE06's gap. In our tests on 150 semiconductors to which it gave 1 to 4 eV, HSE06 missed the measured gap by 0.3 eV on average, and was up to about 1 eV too narrow in ionic ones.", "The remaining notes are on the crystal's structure and ground state.", "The gap in r²SCAN+rVV10 is typically 20 to 30% too narrow, by our tests.", "With spin–orbit coupling a gap in r²SCAN+rVV10 is usually too narrow, so it needn't be nearer the real one than the gap without."], "caution": "Some of these results are doubtful; see the notes after them.", "structure": {"cell": {"a": 4.278, "c": 42.019}, "sites": [["Mg", "3a", 0, 0, 0], ["Mg", "3a", 0, 0, 0.2403], ["Mg", "3a", 0, 0, 0.4936], ["Mg", "3a", 0, 0, 0.7467], ["Te", "3a", 0, 0, 0.3065], ["Se", "3a", 0, 0, 0.0611], ["Se", "3a", 0, 0, 0.5547], ["Se", "3a", 0, 0, 0.8078]], "relaxed_in": "r²SCAN+rVV10", "starting_structure": "a calculated one, made by putting other elements into a structure from the Materials Project or the Crystallography Open Database and relaxing it with the learned potential PET-OMat"}, "values": {"refractive_index_at_long_wavelengths": 2.15, "electronic_permittivity": 4.63, "refractive_index_at_589_nm": 2.25, "refractive_index_at_589_nm_by_polarisation": {"across c": 2.25, "along c": 2.26}, "birefringence_at_long_wavelengths": 0.005, "birefringence_at_589_nm": 0.006, "abbe_number": null, "onset_of_direct_absorption_at_1_per_μm_eV": 3.41, "onset_above_band_gap_eV": 0.95, "onset_of_direct_absorption_at_10_per_μm_eV": 4.56, "direct_absorption_at_589_nm_per_μm": 0, "efficiency_of_an_ideal_solar_cell_0.5_μm_thick_by_direct_absorption_percent": 4.1}, "ground_state": {"method": "r²SCAN+rVV10", "program": "dft", "energy_above_hull_meV_per_atom": 38, "magnetic_order": "none"}, "notes_on_the_results": {"notes": ["Every transition is moved up by 0.29 eV, which makes the least direct gap 2.46 eV, as in HSE06. That is also its band gap.", "The transition across r²SCAN+rVV10's least direct gap, at Γ, is weak: its Kane energy 2|p|²/m is 0.74 eV, as a mean over polarisations (1.1 across c and 0.00 along c). That is summed over the 2 transitions within about 0.03 eV of the lowest. The first transition at that point whose mean Kane energy is 1 eV or more lies 0.91 eV higher.", "Direct absorption that is under 1 per μm, but can still matter in a thick piece, begins at the least direct gap of 2.46 eV.", "Some polarisation reaches 1 per μm at 3.38 eV, and at 3.70 eV all of them do, a spread of 0.31 eV. By axis, it is first reached at 3.70 eV across c and 3.38 eV along c.", "Up to 9 eV, the mean ε₂, smoothed, has peaks of 12 at 5.9 eV and 7.7 at 6.9 eV.", "The mean index rises by 0.0849 from 656 to 486 nm, for an Abbe number of 14.8, which doesn't count, since the crystal absorbs at or near those wavelengths.", "Sunlight (AM1.5G) offers 6.7 mA/cm² above the band gap of 2.46 eV, of which a film 500 nm thick on a mirror, with no reflection at its front, absorbs 2.1. With only the radiative loss of a perfect absorber with that gap, a film's efficiency would be 4.1%.", "Spin–orbit coupling, which is left out, narrows the least direct gap by 0.29 eV, and may move the onsets by as much."]}, "run_times": {"this_property": ["HSE06 single point with band energies (8 atoms, 49 k-points, bands at 1 k-point): 49 s on 16 vCPUs (Intel Xeon).", "r²SCAN+rVV10 single point with independent-particle optics, 2 runs (8 atoms, 100 k-points): 19 s (1 k-point for the optics, 16 empty bands) and 2.4 min (41 empty bands) on 4 vCPUs (AMD EPYC).", "Together these used 24 vCPU-minutes."]}}